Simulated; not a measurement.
{"material": "P6₃/mmc Hf(0001) on P6₃/mmc MnAs(10-11)", "family": "joints between two conductors", "design": {"substrate": "MnAs", "film": "Hf", "fit": 1}, "method": "One abrupt interface between two stoichiometric slabs in vacuum, at 0 K, with the film strained to the substrate. Indices are on the axes of each space group's standard setting. Each crystal was relaxed beforehand in r²SCAN+rVV10 in VASP. The learned potential PET-MAD ranked its faces and endings, and with D3 chose the arrangement, and but for magnetic metals and some other magnets set the film's thinning and inner displacements and each slab's far face, which DFT holds as they are. r²SCAN+rVV10 in our DFT code (PAW, 480 eV, dipole correction) relaxed up to 6 Å on each side of the interface, and the same atoms of each slab alone, for up to three pairs of endings. The values are those of the pair with the highest work of separation less the cost of its two cuts, which is the potential's less what the bare slabs gain in DFT.", "check_against_measurements": {"summary": "The works were compared with published values for 30 pairs. The 6 pairs of solid elements, whose values rest on estimated surface energies, were 0.27 J/m² off (root mean square), but the 24 of a metal on a carbide, nitride or boride, mostly measured as liquid drops and then raised by 28% (the median by which the solid metals' calculated surface energies exceed their liquids' measured surface tensions), were 1.3 J/m² too high on average, and their differences hardly beat predicting none (1.15 against 1.26 J/m²). The work functions of 41 faces, nearly all of elements, were 0.31 eV off, and 0.11 eV too low on average. Works between other compounds, and the distance, are unchecked. About a fifth of the library was added after this comparison: most of its magnets, ordered alloys and semimetals, every crystal of over 24 atoms, and those with Pr, Nd or a noble gas.", "properties": {"work of separation": {"bar": "missed, with an error in a change of 1.18 J/m², against a bar of 0.45 and 1.44 for predicting no change", "least_change_taken_as_resolved": "1.45 J/m²"}, "contact potential": {"bar": "missed, with an error in a change of 0.41 eV, against a bar of 0.30 and 0.82 for predicting no change", "least_change_taken_as_resolved": "0.45 eV"}}}, "warnings": ["r²SCAN often makes a magnetic metal's moments too large, as it may MnAs's.", "Nothing tests how far the two crystals would react in time, or whether this interface could be grown. Other faces, endings or oxygen contents can give very different values."], "substrate": {"formula": "MnAs", "space_group": "P6_3/mmc", "lattice_lengths_A": [3.736, 3.736, 5.686], "face": "(10-11)", "cells_in_the_ending": 1, "outer_planes_before_relaxing": "MnAs, As at 0.5 Å, Mn at 1.6 Å, MnAs at 2.9 Å", "on_the_relaxed_bare_face": "each element's outermost atom lies at a depth of 0.0 Å for As and 0.4 Å for Mn", "bare_work_function_eV": 4.9}, "film": {"formula": "Hf", "space_group": "P6_3/mmc", "lattice_lengths_A": [3.183, 3.183, 5.022], "face": "(0001)", "cells_in_the_ending": 1, "outer_planes_before_relaxing": "Hf, Hf at 2.5 Å", "note": "The lattice lengths are the unstrained crystal's, and the bare levels the strained film's.", "bare_work_function_eV": 4.52}, "fit": "8 cells of Hf(0001) on 3 of MnAs(10-11), with [14-50] along [1-10-1], in 73.3 Å² and 100 atoms; the film is strained by +2.8% and +1.7% in the plane and −0.8% along its normal", "values": {"work_of_separation_J_per_m2": 3.37, "shortest_distance_across_A": 2.56, "contact_potential_eV": -0.39}, "standard_errors": {}, "definitions": {"work_of_separation_J_per_m2": "The energy to part the interface into two relaxed slabs, with the film still strained.", "shortest_distance_across_A": "The shortest distance between an atom of the substrate and one of the film.", "contact_potential_eV": "The film's work function less the substrate's, on the bare faces that join."}, "search": ["the learned potential PET-MAD, with D3's dispersion, relaxed 32 placings of 2 pairs of endings, and has a work of separation of 3.77 J/m² for this one", "MnAs ends, before relaxing and in one cell of its face, in MnAs, As at 0.5 Å, Mn at 1.6 Å, MnAs at 2.9 Å", "Hf ends, before relaxing and in one cell of its face, in Hf, Hf at 2.5 Å", "the potential has no spin, and was given V in place of Mn", "in the search, magnetic MnAs kept its bulk's structure throughout"], "other_endings": ["in the same DFT with MnAs ending in Mn, MnAs at 1.3 Å, As at 1.6 Å, Mn at 2.8 Å, which ranks 0.40 J/m² behind: contact potential +1.01 eV and work of separation 2.88 J/m², with a bare work function of 3.50 eV for MnAs and Hf–Mn nearest across (its joined cell's furthest atom, of Hf, moved 1.06 Å)"], "bonding": "shortest distance across 2.56 Å (Hf–As, the film's atom first); contacts within 1.17 times their covalent radii and 0.7 Å of both atoms' shortest: Hf–As 19.1 per nm² at 2.56–2.92 Å, Hf–Mn 5.5 per nm² at 2.79–2.95 Å", "magnetism": ["bulk MnAs is ferromagnetic, with 3.8 µB on Mn and 3.6 µB for each formula unit, which came lowest from 6 collinear starts in VASP's r²SCAN before it was relaxed, by 61 meV for each magnetic atom; longer and non-collinear orders weren't tried, and the real crystal's may differ", "in our DFT code's spheres, which differ from VASP's, its magnetic atoms nearest the interface have 3.4 µB on Mn, against 3.7 µB on Mn at the bare face; inside the slab they have 3.7 µB on Mn", "with spins started as in the bulk, the joined cell has 112.5 µB, and its parts 111.5"], "moments_of_the_structures_atoms_bohr_magnetons": [4.25, -0.17, 3.84, -0.14, 3.66, -0.17, 3.69, -0.17, 3.7, -0.16, 3.68, -0.17, 3.67, -0.16, 3.77, -0.15, 3.78, -0.08, 3.44, -0.06, 4.25, -0.17, 3.84, -0.14, 3.65, -0.18, 3.69, -0.17, 3.69, -0.17, 3.68, -0.18, 3.62, -0.19, 3.58, -0.15, 3.67, -0.14, 3.38, -0.12, 4.25, -0.17, 3.84, -0.14, 3.66, -0.17, 3.7, -0.17, 3.69, -0.17, 3.69, -0.18, 3.67, -0.16, 3.76, -0.15, 3.7, -0.09, 3.44, -0.07, 0.03, -0.01, 0.0, 0.01, -0.01, 0.01, 0.0, -0.0, 0.0, -0.08, 0.08, 0.01, -0.02, -0.01, -0.09, 0.08, -0.01, 0.0, 0.02, -0.02, 0.01, -0.0, -0.0, 0.0, 0.01, 0.04, -0.0, 0.0, -0.0, 0.0, -0.01, -0.02, 0.01, 0.03, -0.04, 0.0, 0.01, -0.01, 0.03, -0.07], "structure": {"cell_A": [[-5.604, -6.542, 0.0], [5.604, -6.542, 0.0], [0.0, 0.0, 38.4]], "symbols": "Mn As Mn As Mn As Mn As Mn As Mn As Mn As Mn As Mn As Mn As Mn As Mn As Mn As Mn As Mn As Mn As Mn As Mn As Mn As Mn As Mn As Mn As Mn As Mn As Mn As Mn As Mn As Mn As Mn As Mn As Hf Hf Hf Hf Hf Hf Hf Hf Hf Hf Hf Hf Hf Hf Hf Hf Hf Hf Hf Hf Hf Hf Hf Hf Hf Hf Hf Hf Hf Hf Hf Hf Hf Hf Hf Hf Hf Hf Hf Hf", "substrate_atoms": 60, "positions_from_the_learned_potential_A": [[0.0, -1.46, 6.79], [-1.87, -5.7, 7.96], [0.0, -3.93, 8.19], [3.74, -8.7, 8.43], [0.0, -6.4, 9.6], [0.0, -4.1, 10.77], [-1.87, -2.33, 11.0], [-0.0, -0.56, 11.24], [-1.87, -4.8, 12.41], [-1.87, -2.5, 13.58], [0.0, -0.73, 13.82], [-0.0, -5.5, 14.05], [0.0, -3.2, 15.22], [0.0, -0.9, 16.39], [0.0, -5.67, 16.63], [-1.87, -3.9, 16.86], [3.74, -8.14, 18.03], [0.0, -5.84, 19.21], [-1.87, -4.07, 19.44], [-0.0, -2.3, 19.67], [-1.87, -8.0, 6.79], [1.87, -5.7, 7.96], [-1.87, -10.47, 8.19], [-3.74, -8.7, 8.43], [3.74, -6.4, 9.6], [-1.87, -10.64, 10.77], [1.87, -2.33, 11.0], [-1.87, -7.1, 11.24], [1.87, -4.8, 12.41], [1.87, -2.5, 13.58], [-1.87, -7.27, 13.82], [3.74, -5.5, 14.05], [-1.87, -9.74, 15.22], [-1.87, -7.44, 16.39], [3.74, -5.67, 16.63], [1.87, -3.9, 16.86], [-3.74, -8.14, 18.03], [3.74, -5.84, 19.21], [1.87, -4.07, 19.44], [-1.87, -8.84, 19.67], [1.87, -8.0, 6.79], [0.0, -12.24, 7.96], [1.87, -10.47, 8.19], [-0.0, -8.7, 8.43], [-3.74, -6.4, 9.6], [1.87, -10.64, 10.77], [0.0, -8.87, 11.0], [1.87, -7.1, 11.24], [0.0, -11.34, 12.41], [0.0, -9.04, 13.58], [1.87, -7.27, 13.82], [-3.74, -5.5, 14.05], [1.87, -9.74, 15.22], [1.87, -7.44, 16.39], [-3.74, -5.67, 16.63], [-0.0, -10.44, 16.86], [0.0, -8.14, 18.03], [-3.74, -5.84, 19.21], [0.0, -10.61, 19.44], [1.87, -8.84, 19.67], [3.75, -5.82, 31.61], [1.87, -5.82, 29.23], [3.76, -5.82, 26.68], [1.9, -5.77, 24.17], [3.75, -5.66, 21.76], [0.95, -4.19, 31.61], [-0.93, -4.19, 29.23], [0.96, -4.18, 26.68], [-1.05, -4.2, 24.14], [0.59, -4.22, 21.69], [0.95, -10.73, 31.61], [-0.93, -10.73, 29.23], [0.96, -10.72, 26.68], [-0.82, -10.84, 24.31], [1.22, -10.76, 21.73], [-1.85, -9.09, 31.61], [1.87, -2.55, 29.23], [-1.84, -9.09, 26.68], [1.75, -2.56, 24.21], [-1.78, -9.28, 22.11], [-4.66, -7.46, 31.61], [4.68, -7.46, 29.23], [-4.64, -7.45, 26.68], [4.71, -7.45, 24.17], [-4.64, -7.38, 21.61], [0.95, -7.46, 31.61], [-0.93, -7.46, 29.23], [0.96, -7.45, 26.68], [-0.87, -7.33, 24.17], [0.88, -7.4, 21.62], [-1.85, -5.82, 31.61], [-3.73, -5.82, 29.23], [-1.84, -5.82, 26.68], [-3.65, -5.91, 24.14], [-1.88, -6.15, 21.38], [-1.85, -2.55, 31.61], [1.87, -9.09, 29.23], [-1.84, -2.55, 26.68], [1.83, -9.01, 24.18], [-1.89, -2.31, 21.69]], "relaxed_positions_A": [[0.0, -1.46, 6.79], [-1.87, -5.7, 7.96], [0.0, -3.93, 8.19], [3.74, -8.7, 8.43], [0.0, -6.4, 9.6], [0.0, -4.1, 10.77], [-1.87, -2.33, 11.0], [0.0, -0.56, 11.24], [-1.87, -4.8, 12.41], [-1.87, -2.5, 13.58], [0.0, -0.73, 13.82], [0.0, -5.5, 14.05], [-0.0, -3.21, 15.2], [-0.03, -0.88, 16.37], [0.04, -5.66, 16.67], [-1.86, -3.95, 16.82], [3.75, -8.23, 18.03], [0.12, -5.92, 19.52], [-1.87, -4.32, 19.31], [0.02, -2.61, 19.7], [-1.87, -8.0, 6.79], [1.87, -5.7, 7.96], [-1.87, -10.47, 8.19], [-3.74, -8.7, 8.43], [3.74, -6.4, 9.6], [-1.87, -10.64, 10.77], [1.87, -2.33, 11.0], [-1.87, -7.1, 11.24], [1.87, -4.8, 12.41], [1.87, -2.5, 13.58], [-1.87, -7.27, 13.82], [3.74, -5.5, 14.05], [-1.86, -9.71, 15.22], [-1.87, -7.39, 16.4], [3.73, -5.64, 16.62], [1.88, -3.86, 16.8], [-3.83, -8.1, 18.03], [3.74, -5.93, 19.1], [2.06, -4.14, 19.27], [-1.89, -8.69, 19.5], [1.87, -8.0, 6.79], [0.0, -12.24, 7.96], [1.87, -10.47, 8.19], [0.0, -8.7, 8.43], [-3.74, -6.4, 9.6], [1.87, -10.64, 10.77], [0.0, -8.87, 11.0], [1.87, -7.1, 11.24], [0.0, -11.34, 12.41], [0.0, -9.04, 13.58], [1.87, -7.27, 13.82], [-3.74, -5.5, 14.05], [1.87, -9.75, 15.21], [1.89, -7.43, 16.38], [-3.77, -5.66, 16.69], [-0.01, -10.4, 16.81], [0.08, -8.1, 18.05], [-3.82, -5.91, 19.49], [-0.18, -10.67, 19.29], [1.88, -9.13, 19.67], [3.74, -6.02, 31.61], [1.86, -6.02, 29.22], [3.75, -6.02, 26.68], [1.89, -6.02, 24.14], [3.78, -5.91, 21.7], [0.94, -4.38, 31.61], [-0.94, -4.38, 29.22], [0.95, -4.38, 26.68], [-1.01, -4.42, 24.16], [0.84, -4.37, 21.77], [0.94, -10.93, 31.61], [-0.94, -10.93, 29.22], [0.95, -10.92, 26.68], [-0.91, -10.99, 24.26], [1.04, -10.93, 21.81], [-1.87, -9.29, 31.61], [1.86, -2.75, 29.22], [-1.85, -9.29, 26.68], [1.79, -2.72, 24.19], [-1.84, -9.46, 21.94], [-4.67, -7.66, 31.61], [4.66, -7.66, 29.22], [-4.66, -7.65, 26.68], [4.72, -7.63, 24.14], [-4.58, -7.61, 21.65], [0.94, -7.66, 31.61], [-0.94, -7.66, 29.22], [0.95, -7.65, 26.68], [-0.91, -7.59, 24.16], [0.93, -7.67, 21.68], [-1.87, -6.02, 31.61], [-3.74, -6.02, 29.22], [-1.85, -6.02, 26.68], [-3.68, -6.07, 24.17], [-1.85, -6.09, 21.62], [-1.87, -2.75, 31.61], [1.86, -9.29, 29.22], [-1.85, -2.75, 26.68], [1.85, -9.24, 24.2], [-1.87, -2.68, 21.77]], "largest_force_eV_per_A": 0.074}, "run_times": ["structure search with the learned potential PET-MAD and D3 (100 atoms): 183 s on 16 vCPUs (AMD EPYC).", "r²SCAN+rVV10 relaxation of a slab in our DFT code, 6 runs (40 to 100 atoms): 72 to 3,735 s each on 16 vCPUs (AMD EPYC, Intel Xeon).", "r²SCAN+rVV10 single point of a slab in our DFT code (100 atoms): 865 s on 60 vCPUs (Intel Xeon).", "r²SCAN+rVV10 single point of a slab in our DFT code, 3 runs (40 to 60 atoms): 90 to 214 s each on 16 vCPUs (AMD EPYC, Intel Xeon).", "r²SCAN+rVV10 single point of a slab in our DFT code (100 atoms): 9,960 s on 60 vCPUs (AMD EPYC)."]}